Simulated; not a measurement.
{"material": "R-3m As(0001) on I4/m Ti₅Te₄(100)", "family": "joints between two conductors", "design": {"substrate": "Ti5Te4", "film": "As", "fit": 1}, "method": "One abrupt interface between two stoichiometric slabs in vacuum, at 0 K, with the film strained to the substrate. Indices are on the axes of each space group's standard setting. Each crystal was relaxed beforehand in r²SCAN+rVV10 in VASP. The learned potential PET-MAD ranked its faces and endings, and with D3 chose the arrangement, and but for magnetic metals and some other magnets set the film's thinning and inner displacements and each slab's far face, which DFT holds as they are. r²SCAN+rVV10 in our DFT code (PAW, 480 eV, dipole correction) relaxed up to 6 Å on each side of the interface, and the same atoms of each slab alone, for up to three pairs of endings. The values are those of the pair with the highest work of separation less the cost of its two cuts, which is the potential's less what the bare slabs gain in DFT.", "check_against_measurements": {"summary": "The works were compared with published values for 30 pairs. The 6 pairs of solid elements, whose values rest on estimated surface energies, were 0.27 J/m² off (root mean square), but the 24 of a metal on a carbide, nitride or boride, mostly measured as liquid drops and then raised by 28% (the median by which the solid metals' calculated surface energies exceed their liquids' measured surface tensions), were 1.3 J/m² too high on average, and their differences hardly beat predicting none (1.15 against 1.26 J/m²). The work functions of 41 faces, nearly all of elements, were 0.31 eV off, and 0.11 eV too low on average. Works between other compounds, and the distance, are unchecked. About a fifth of the library was added after this comparison: most of its magnets, ordered alloys and semimetals, every crystal of over 24 atoms, and those with Pr, Nd or a noble gas.", "properties": {"work of separation": {"bar": "missed, with an error in a change of 1.18 J/m², against a bar of 0.45 and 1.44 for predicting no change", "least_change_taken_as_resolved": "1.45 J/m²"}, "contact potential": {"bar": "missed, with an error in a change of 0.41 eV, against a bar of 0.30 and 0.82 for predicting no change", "least_change_taken_as_resolved": "0.45 eV"}}}, "warnings": ["Nothing tests how far the two crystals would react in time, or whether this interface could be grown. Other faces, endings or oxygen contents can give very different values."], "caution": "Some of these results are doubtful; see the notes after them.", "substrate": {"formula": "Ti5Te4", "space_group": "I4/m", "lattice_lengths_A": [10.152, 10.152, 3.738], "face": "(100)", "cells_in_the_ending": 1, "outer_planes_before_relaxing": "Te, Ti at 0.9 Å, Ti at 1.6 Å, Te at 2.2 Å", "on_the_relaxed_bare_face": "each element's outermost atom lies at a depth of 0.0 Å for Te and 1.1 Å for Ti", "bare_work_function_eV": 3.76}, "film": {"formula": "As", "space_group": "R-3m", "lattice_lengths_A": [3.765, 3.765, 10.711], "face": "(0001)", "cells_in_the_ending": 1, "outer_planes_before_relaxing": "As, As at 1.3 Å", "note": "The lattice lengths are the unstrained crystal's, and the bare levels the strained film's.", "bare_work_function_eV": 4.61}, "fit": "6 cells of As(0001) on 2 of Ti₅Te₄(100), with [1-210] along [001], in 75.9 Å² and 102 atoms; the film is strained by +3.8% and −0.7% in the plane and −3.3% along its normal", "values": {"work_of_separation_J_per_m2": 0.3, "shortest_distance_across_A": 2.5, "contact_potential_eV": 0.85}, "standard_errors": {}, "definitions": {"work_of_separation_J_per_m2": "The energy to part the interface into two relaxed slabs, with the film still strained.", "shortest_distance_across_A": "The shortest distance between an atom of the substrate and one of the film.", "contact_potential_eV": "The film's work function less the substrate's, on the bare faces that join."}, "search": ["the learned potential PET-MAD, with D3's dispersion, relaxed 32 placings, and has a work of separation of 0.36 J/m² for this one", "Ti₅Te₄ ends, before relaxing and in one cell of its face, in Te, Ti at 0.9 Å, Ti at 1.6 Å, Te at 2.2 Å", "As ends, before relaxing and in one cell of its face, in As, As at 1.3 Å"], "other_endings": [], "bonding": "shortest distance across 2.50 Å (As–Ti, the film's atom first); contacts within 1.17 times their covalent radii and 0.7 Å of both atoms' shortest: As–Ti 2.6 per nm² at 2.50 Å", "structure": {"cell_A": [[3.738, 0.0, 0.0], [0.0, 20.304, 0.0], [0.0, 0.0, 43.2]], "symbols": "Te Ti Ti Te Ti Te Ti Ti Te Te Ti Ti Te Ti Te Ti Ti Te Te Ti Ti Te Ti Te Ti Ti Te Te Ti Ti Te Ti Te Ti Ti Te Te Ti Ti Te Ti Te Ti Ti Te Te Ti Ti Te Ti Te Ti Ti Te As As As As As As As As As As As As As As As As As As As As As As As As As As As As As As As As As As As As As As As As As As As As As As As As", "substrate_atoms": 54, "positions_from_the_learned_potential_A": [[0.0, 0.63, 6.53], [1.87, 9.09, 7.71], [1.87, 1.69, 8.31], [0.0, 7.31, 8.77], [0.0, 10.16, 9.46], [0.0, 2.92, 9.98], [1.87, 8.23, 10.68], [1.87, 1.3, 11.3], [1.87, 5.67, 11.68], [0.0, 9.57, 12.27], [0.0, 3.83, 12.61], [0.0, 6.97, 13.25], [1.87, 2.24, 13.91], [1.87, 5.08, 14.5], [1.87, 7.91, 15.09], [0.0, 3.18, 15.75], [3.74, 6.33, 16.39], [0.04, 0.6, 16.74], [1.87, 4.48, 17.33], [1.82, 8.87, 17.69], [1.92, 1.91, 18.36], [3.68, 7.27, 19.01], [0.06, 0.05, 19.54], [0.08, 2.86, 20.27], [1.79, 8.51, 20.63], [1.97, 1.22, 21.56], [3.65, 9.54, 22.38], [0.0, 10.78, 6.53], [1.87, 19.24, 7.71], [1.87, 11.84, 8.31], [0.0, 17.46, 8.77], [0.0, 0.0, 9.46], [0.0, 13.07, 9.98], [1.87, 18.38, 10.68], [1.87, 11.45, 11.3], [1.87, 15.82, 11.68], [0.0, 19.72, 12.27], [0.0, 13.98, 12.61], [0.0, 17.12, 13.25], [1.87, 12.39, 13.91], [1.87, 15.23, 14.5], [1.87, 18.07, 15.09], [0.0, 13.34, 15.75], [3.74, 16.48, 16.39], [3.69, 10.75, 16.74], [1.86, 14.63, 17.33], [1.92, 19.02, 17.69], [1.81, 12.06, 18.35], [0.05, 17.41, 19.0], [3.68, 10.21, 19.54], [3.65, 13.02, 20.25], [1.94, 18.65, 20.63], [1.76, 11.4, 21.55], [0.08, 19.65, 22.38], [0.92, 16.06, 36.67], [2.79, 14.93, 35.39], [0.92, 13.73, 33.17], [0.92, 15.97, 31.92], [2.78, 14.84, 29.72], [0.93, 13.73, 28.49], [1.24, 15.79, 26.26], [3.13, 15.01, 24.77], [2.79, 12.68, 36.67], [0.92, 11.54, 35.39], [2.79, 10.34, 33.17], [2.79, 12.59, 31.92], [0.92, 11.46, 29.72], [2.77, 10.32, 28.5], [3.34, 12.62, 25.37], [1.49, 12.4, 23.79], [0.92, 9.3, 36.67], [2.79, 8.16, 35.39], [0.92, 6.96, 33.17], [0.92, 9.21, 31.92], [2.78, 8.07, 29.72], [0.88, 7.1, 28.34], [0.68, 8.93, 26.28], [2.53, 7.81, 25.11], [2.79, 5.91, 36.67], [0.92, 4.77, 35.39], [2.79, 3.57, 33.17], [2.79, 5.82, 31.92], [0.92, 4.69, 29.72], [2.77, 3.57, 28.49], [2.47, 5.62, 26.26], [0.58, 4.81, 24.79], [0.92, 2.53, 36.67], [2.79, 1.39, 35.39], [0.92, 0.19, 33.17], [0.92, 2.44, 31.92], [2.78, 1.3, 29.72], [0.93, 0.17, 28.5], [0.37, 2.43, 25.4], [2.23, 2.17, 23.83], [2.79, 19.45, 36.67], [0.92, 18.31, 35.39], [2.79, 17.11, 33.17], [2.79, 19.36, 31.92], [0.92, 18.22, 29.72], [2.82, 17.25, 28.34], [3.01, 19.11, 26.3], [1.16, 17.99, 25.14]], "relaxed_positions_A": [[0.0, 0.63, 6.53], [1.87, 9.09, 7.71], [1.87, 1.69, 8.31], [0.0, 7.31, 8.77], [0.0, 10.16, 9.46], [0.0, 2.92, 9.98], [1.87, 8.23, 10.68], [1.87, 1.3, 11.3], [1.87, 5.67, 11.68], [0.0, 9.57, 12.27], [0.0, 3.83, 12.61], [0.0, 6.97, 13.25], [1.87, 2.24, 13.91], [1.87, 5.08, 14.5], [1.87, 7.91, 15.09], [0.0, 3.18, 15.75], [3.74, 6.33, 16.39], [0.05, 0.6, 16.74], [1.87, 4.48, 17.33], [1.81, 8.87, 17.67], [1.93, 1.91, 18.33], [3.67, 7.26, 18.99], [0.06, 0.03, 19.53], [0.07, 2.83, 20.26], [1.79, 8.49, 20.61], [1.94, 1.2, 21.57], [3.66, 9.5, 22.34], [0.0, 10.78, 6.53], [1.87, 19.24, 7.71], [1.87, 11.84, 8.31], [0.0, 17.46, 8.77], [0.0, 0.0, 9.46], [0.0, 13.07, 9.98], [1.87, 18.38, 10.68], [1.87, 11.45, 11.3], [1.87, 15.82, 11.68], [0.0, 19.72, 12.27], [0.0, 13.98, 12.61], [0.0, 17.12, 13.25], [1.87, 12.39, 13.91], [1.87, 15.23, 14.5], [1.87, 18.07, 15.09], [0.0, 13.34, 15.75], [3.74, 16.48, 16.39], [3.69, 10.75, 16.74], [1.87, 14.63, 17.33], [1.92, 19.02, 17.67], [1.81, 12.07, 18.33], [0.06, 17.41, 18.99], [3.67, 10.18, 19.53], [3.66, 12.98, 20.26], [1.94, 18.65, 20.6], [1.79, 11.35, 21.56], [0.07, 19.65, 22.34], [0.92, 16.17, 36.68], [2.79, 15.03, 35.41], [0.92, 13.83, 33.19], [0.92, 16.08, 31.93], [2.79, 14.95, 29.74], [0.94, 13.83, 28.5], [1.24, 15.75, 26.25], [3.12, 14.95, 24.77], [2.79, 12.78, 36.68], [0.92, 11.65, 35.41], [2.79, 10.45, 33.19], [2.79, 12.7, 31.93], [0.92, 11.56, 29.74], [2.78, 10.41, 28.52], [3.32, 12.56, 25.45], [1.47, 12.25, 23.87], [0.92, 9.4, 36.68], [2.79, 8.26, 35.41], [0.92, 7.06, 33.19], [0.92, 9.31, 31.93], [2.79, 8.18, 29.74], [0.89, 7.2, 28.35], [0.7, 8.95, 26.24], [2.55, 7.81, 25.09], [2.79, 6.02, 36.68], [0.92, 4.88, 35.41], [2.79, 3.68, 33.19], [2.79, 5.93, 31.93], [0.92, 4.79, 29.74], [2.77, 3.68, 28.5], [2.47, 5.59, 26.25], [0.59, 4.79, 24.77], [0.92, 2.63, 36.68], [2.79, 1.5, 35.41], [0.92, 0.3, 33.19], [0.92, 2.54, 31.93], [2.79, 1.41, 29.74], [0.93, 0.26, 28.52], [0.39, 2.4, 25.46], [2.25, 2.08, 23.88], [2.79, 19.55, 36.68], [0.92, 18.42, 35.41], [2.79, 17.22, 33.19], [2.79, 19.46, 31.93], [0.92, 18.33, 29.74], [2.82, 17.35, 28.35], [3.01, 19.1, 26.25], [1.16, 17.97, 25.09]], "largest_force_eV_per_A": 0.015}, "notes_on_the_results": {"warnings": ["As has few states at its Fermi level, which its faces, strain or doping can therefore move, and it's calculated without spin–orbit coupling.", "The joined cell has rearranged, moving an atom of As in As by 1.4 Å, and another search could end elsewhere."]}, "run_times": ["structure search with the learned potential PET-MAD and D3 (102 atoms): 266 s on 16 vCPUs (AMD EPYC).", "r²SCAN+rVV10 relaxation of a slab in our DFT code, 3 runs (48 to 102 atoms): 65 to 349 s each on 16 vCPUs (AMD EPYC, Intel Xeon).", "r²SCAN+rVV10 single point of a slab in our DFT code (102 atoms): 272 s on 60 vCPUs (AMD EPYC).", "r²SCAN+rVV10 single point of a slab in our DFT code, 2 runs (48 to 54 atoms): 241 to 248 s each on 16 vCPUs (Intel Xeon)."]}